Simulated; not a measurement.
{"formula": "Rb2BaP4O12", "space_group": "I-4", "property": "refractive index and optical absorption", "method": {"name": "r²SCAN by independent particles, moved to HSE06's gap, without excitons, local fields, phonons or spin–orbit coupling", "program": "dft", "known_error": "In our tests on 54 crystals with direct gaps over 1.2 eV, it missed the refractive index measured below the gap by 3% on average, while Abbe numbers were about a quarter too high, and absorption near the edge was often only half the measured."}, "notes": ["The onsets share the error of HSE06's gap. In our tests on 19 crystals other than halides to which it gave over 6 eV, HSE06 missed the measured gap, mostly an edge of absorption, by 0.65 eV on average, and was usually too narrow.", "The remaining notes are on the crystal's structure and ground state.", "The gap in r²SCAN is typically 20 to 30% too narrow, by our tests."], "structure": {"cell": {"a": 7.71, "c": 10.694}, "sites": [["Rb", "4e", 0, 0, 0.1735], ["Ba", "2c", 0, 0.5, 0.25], ["P", "8g", 0.1554, 0.2131, 0.5305], ["O", "8g", 0.0494, 0.8088, 0.5604], ["O", "8g", 0.1286, 0.6892, 0.0445], ["O", "8g", 0.189, 0.7578, 0.3463]], "relaxed_in": "r²SCAN", "starting_structure": "a guess, made by putting other elements into another crystal's structure, and relaxing or resizing it with learned potentials"}, "values": {"refractive_index_at_long_wavelengths": 1.54, "electronic_permittivity": 2.37, "refractive_index_at_589_nm": 1.55, "refractive_index_at_589_nm_by_polarisation": {"across c": 1.55, "along c": 1.56}, "birefringence_at_long_wavelengths": 0.014, "birefringence_at_589_nm": 0.014, "abbe_number": 79, "onset_of_direct_absorption_at_1_per_μm_eV": 8.3, "onset_above_band_gap_eV": 0.9, "onset_of_direct_absorption_at_10_per_μm_eV": 8.9, "direct_absorption_at_589_nm_per_μm": 0, "efficiency_of_an_ideal_solar_cell_0.5_μm_thick_by_direct_absorption_percent": 0.0}, "ground_state": {"method": "r²SCAN", "program": "dft", "energy_above_hull_meV_per_atom": 0, "magnetic_order": "none"}, "notes_on_the_results": {"notes": ["Every transition is moved up by 1.04 eV, which makes the least direct gap 7.41 eV, as in HSE06. That is also its band gap.", "The transition across r²SCAN's least direct gap, at Γ, is weak: its Kane energy 2|p|²/m is 0.08 eV, as a mean over polarisations (0.00 across c and 0.24 along c). The first transition at that point whose mean Kane energy is 1 eV or more lies 0.91 eV higher.", "Direct absorption that is under 1 per μm, but can still matter in a thick piece, begins at the least direct gap of 7.41 eV.", "The polarisations' onsets lie close together: their spread, from where one reaches 1 per μm to where all do, is 0.08 eV.", "Up to 14 eV, the mean ε₂, smoothed by 0.1 eV, has a peak of 3.4 at 10.9 eV."]}, "run_times": {"this_property": ["HSE06 single point with band energies (19 atoms, 16 k-points, bands at 3 k-points): 23 s on 16 vCPUs (Intel Xeon).", "r²SCAN single point with independent-particle optics (19 atoms, 4×4×4 k-mesh, 135 bands, k·p interpolation between the k-points): 89 s on 4 vCPUs (Intel Xeon).", "r²SCAN single point with independent-particle optics (19 atoms, 4×4×4 k-mesh, 1 k-point for the optics, 49 empty bands): 41 s on 4 vCPUs (Intel Xeon).", "Together these used 15 vCPU-minutes."]}}